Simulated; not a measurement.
{"formula": "Al7BN8", "space_group": "Cm", "property": "a dopant's or impurity's charge states, levels and formation energy", "of": {"defect": "Zr on Al's site", "site": ["Al", "4b", 0.3422, 0.2447, 0.1726]}, "series": ["Guests on Al's site in Al7BN8 (Cm)", "Zr on Al's site in different crystals"], "results": {"r²SCAN": {"method": {"name": "r²SCAN supercell at one k-point, searched from several starting structures in PBEsol, corrected for its size, and set against HSE06's band edges, with the energies of the states that are stable or nearly so from a larger supercell of 240 atoms", "program": "VASP 6.6.1 for the supercells and the alignment of the band edges, and our DFT code for the host's permittivities, gap in HSE06 and competing phases, with our own scripts for the search, the relaxations and the size correction", "known_error": "As it's run here, against 33 measured levels of 4d and 5d metals on a site (21 in Si or Ge), this method was 0.18 eV off on average, or 14% of the gap (35% at worst), and mostly too high, where guessing mid-gap is 26% off. Any that it didn't find in the gap (5) count as at its edge. That passed our mark. As it's run here, 16 levels of single donors were 0.12 eV from measured ones on average, or 39% of their mean depth. It gave no value for 4 more, which may be the harder ones. The tests of the method as it's run here weren't blind: the calculation, and our rules for which values count, were refined after results on those cases had been seen, though nothing was fitted to them. With earlier builds and no larger supercell, a blind test missed our pass mark on 20 donors, whose depths were 0.15 eV from measured ones on average (75% of the mean depth). Formation energies were checked only for 8 interstitial 3d metals in Si, and were 0.43 eV (16%) from measured ones on average, and mostly too low.", "formation_energies": "They are VASP's, all lowered by 0.03 eV, which is our DFT code's difference from it on single points at a charge of +1, each with its own elements. That is because VASP's PAW files here are lighter."}, "values": {"host_band_gap_in_HSE06_eV": 5.08, "stable_charges": [1, 0, -1], "transition_levels": [{"charges": "+1/0", "above_valence_band_eV": 3.75, "below_conduction_band_eV": 1.33}, {"charges": "0/-1", "above_valence_band_eV": 4.28, "below_conduction_band_eV": 0.81}], "formation_energy_with_fermi_level_at_valence_band_top_eV": {"+1": -1.11, "0": 2.63, "-1": 6.91, "-2": 12.08, "-3": 17.26, "-4": 22.91}, "formation_energy_with_fermi_level_in_mid_gap_eV": 1.43, "growth_for_these_energies": {"favours_the_defect": "most", "chemical_potentials_from_elements_at_0_K_eV": {"Zr": -1.84, "Al": -1.19}, "in_equilibrium_with": ["the phases into which the crystal would decompose, in its place", "solid AlN from the Materials Project", "solid ZrN from our own calculations"]}, "unpaired_electrons": {"+1": 0, "0": 1, "-1": 0}, "capture_of_a_carrier": {"charge_before": 0, "captures": "hole", "zero_phonon_line_eV": 3.75, "relaxation_energy_eV": 0.92, "mean_phonon_energy_meV": 85, "huang_rhys_factor": 10.9, "classical_barrier_to_nonradiative_capture_eV": 2.18, "emission_peak_if_radiative_eV": 2.83, "emission_width_at_300_K_eV": 0.68}}, "bader_charges": {"method": "Bader's partition of r²SCAN's density in our DFT code, on VASP's structures and spins, in units of e. They are usually much smaller than formal charges.", "by_the_cell's_charge": {"+1": {"guest": 2.3, "atom_that_it_replaces": 2.5, "nearest_neighbours": [{"element": "N", "count": 4, "mean_charge": -2.23, "in_the_perfect_crystal": -2.45}]}, "0": {"guest": 1.98, "atom_that_it_replaces": 2.5, "nearest_neighbours": [{"element": "N", "count": 4, "mean_charge": -2.3, "in_the_perfect_crystal": -2.45}]}, "−1": {"guest": 1.5, "atom_that_it_replaces": 2.5, "nearest_neighbours": [{"element": "N", "count": 4, "mean_charge": -2.32, "in_the_perfect_crystal": -2.45}]}}}, "second_code": {"method": "Our DFT code repeated the stable states in r²SCAN as single points on VASP's structures and spins, with its own PAW files and its own energies of the elements. It then searched each for a lower electronic state, with the spin free and the atoms held. The structures, the band edges, any change in a larger supercell and any hydrogen-like estimate are taken from the first calculation, so those aren't checked.", "levels_above_valence_band": {"(+1/0)": {"VASP_eV": 3.75, "dft_eV": 3.75, "difference_as_percent_of_the_gap": 0.0}, "(0/−1)": {"VASP_eV": 4.28, "dft_eV": 4.27, "difference_as_percent_of_the_gap": -0.1}}, "formation_energy_from_the_elements_in_mid_gap": {"VASP_eV": 0.8, "dft_eV": 0.77, "difference_as_percent": -3.5}, "search_by_charge": {"+1": "It found no state more than 0.05 eV lower.", "0": "It found no state more than 0.05 eV lower.", "−1": "It found no state more than 0.05 eV lower."}}, "g0w0": {"method": "Our DFT code ran G₀W₀ from r²SCAN, without spin–orbit coupling, on the host's own cell, with a k-mesh of 3×3×3, and on the defect's closed shells, with the supercell's 96 sites and one k-point. A closed shell's quasiparticle gives the level with the atoms held, and our own code corrects that for the cell's size, taking its charge as a point. VASP's energy of the relaxation that follows is added where an electron leaves, and subtracted where one arrives. A level that takes several electrons at once is the mean of its steps. These levels weren't converged in the cell's size or checked against measurements, and a d or f level can depend strongly on the functional from which G₀W₀ starts.", "host's_gap_eV": 5.84, "levels": {"(+1/0)": {"r²SCAN's_level_as_percent_of_HSE06's_gap": 74, "G₀W₀'s_level_above_its_valence_band_eV": 4.1, "as_percent_of_its_gap": 70, "steps": [{"from_charge": 1, "to_charge": 0, "G₀W₀'s_level_with_the_atoms_held_eV": 4.93, "r²SCAN's_relaxation_energy_eV": 0.83, "change_in_a_larger_supercell_eV": 0.01}]}, "(0/−1)": {"r²SCAN's_level_as_percent_of_HSE06's_gap": 84, "G₀W₀'s_level_above_its_valence_band_eV": 4.49, "as_percent_of_its_gap": 77, "steps": [{"from_charge": -1, "to_charge": 0, "G₀W₀'s_level_with_the_atoms_held_eV": 3.55, "r²SCAN's_relaxation_energy_eV": 0.9, "change_in_a_larger_supercell_eV": 0.04}]}}}}, "HSE06": {"method": {"name": "HSE06 supercell at one k-point, with the atoms relaxed from where r²SCAN left them after a search in PBEsol, and corrected for its size, with r²SCAN's changes of energy in a larger supercell of 240 atoms", "program": "Our DFT code, after the semilocal runs in VASP 6.6.1, with our own scripts for the search, the relaxations and the size correction", "known_error": "As it's run here, against 33 measured levels of 4d and 5d metals on a site (21 in Si or Ge), this method was 0.12 eV off on average, or 10% of the gap (32% at worst), and mostly too high, where guessing mid-gap is 26% off. Any that it didn't find in the gap (6) count as at its edge. That passed our mark. As it's run here, 19 levels of single donors were 0.10 eV from measured ones on average, or 32% of their mean depth. It gave no value for 1 more, which may be the harder ones. The tests of the method as it's run here weren't blind: the calculation, and our rules for which values count, were refined after results on those cases had been seen, though nothing was fitted to them. With an earlier build of VASP, no larger supercell and the atoms held, a blind test missed our pass mark on 20 donors, whose depths were 0.13 eV from measured ones on average (59% of the mean depth)."}, "values": {"host_band_gap_eV": 5.04, "stable_charges": [1, 0, -1, -3], "further_charges_may_be_stable": true, "transition_levels": [{"charges": "+1/0", "above_valence_band_eV": 3.65, "below_conduction_band_eV": 1.39}, {"charges": "0/-1", "above_valence_band_eV": 4.11, "below_conduction_band_eV": 0.94}, {"charges": "-1/-3", "above_valence_band_eV": 5.0, "below_conduction_band_eV": 0.05}], "capture_of_a_carrier": {"charge_before": 0, "captures": "hole", "zero_phonon_line_eV": 3.65, "relaxation_energy_eV": 0.95, "mean_phonon_energy_meV": 85, "huang_rhys_factor": 11.2, "classical_barrier_to_nonradiative_capture_eV": 1.91, "emission_peak_if_radiative_eV": 2.7, "emission_width_at_300_K_eV": 0.7}}}, "DD-RSH-CAM": {"method": {"name": "DD-RSH-CAM supercell at one k-point, with the atoms relaxed from where r²SCAN left them after a search in PBEsol, and corrected for its size, with r²SCAN's changes of energy in a larger supercell of 240 atoms", "program": "Our DFT code, after the semilocal runs in VASP 6.6.1, with our own scripts for the search, the relaxations and the size correction", "known_error": "As it's run here, against 31 measured levels of 4d and 5d metals on a site (21 in Si or Ge), this method was 0.17 eV off on average, or 13% of the gap (32% at worst), and mostly too high, where guessing mid-gap is 25% off. Any that it didn't find in the gap (6) count as at its edge. That passed our mark. It gave no value for 2 more. As it's run here, 20 levels of single donors were 0.15 eV from measured ones on average, or 50% of their mean depth, and mostly too deep. The tests of the method as it's run here weren't blind: the calculation, and our rules for which values count, were refined after results on those cases had been seen, though nothing was fitted to them. With an earlier build of VASP, no larger supercell and the atoms held, a blind test missed our pass mark on 17 donors, whose depths were 0.19 eV from measured ones on average (79% of the mean depth)."}, "values": {"host_band_gap_eV": 5.89, "stable_charges": [1, 0, -1, -3], "further_charges_may_be_stable": true, "transition_levels": [{"charges": "+1/0", "above_valence_band_eV": 4.24, "below_conduction_band_eV": 1.65}, {"charges": "0/-1", "above_valence_band_eV": 4.71, "below_conduction_band_eV": 1.19}, {"charges": "-1/-3", "above_valence_band_eV": 5.6, "below_conduction_band_eV": 0.29}], "capture_of_a_carrier": {"charge_before": 0, "captures": "hole", "zero_phonon_line_eV": 4.24, "relaxation_energy_eV": 0.96, "mean_phonon_energy_meV": 87, "huang_rhys_factor": 11.1, "classical_barrier_to_nonradiative_capture_eV": 2.78, "emission_peak_if_radiative_eV": 3.28, "emission_width_at_300_K_eV": 0.71}}}}, "agreement": "The functionals r²SCAN, HSE06 and DD-RSH-CAM agree that this defect can turn positive (a donor level) or negative (an acceptor level), but not on its charges: in r²SCAN it is stable at a charge of +1, 0 and −1; in HSE06 and DD-RSH-CAM at +1, 0, −1 and −3. A level counts here however deep it is, and needn't dope the crystal. Further charges may be stable in HSE06 and DD-RSH-CAM. Of the levels that can be compared, (0/−1) differs most: r²SCAN, HSE06 and DD-RSH-CAM put it 84%, 82% and 80% of the way up their gaps, and differ by 4% of the gap. These results aren't independent: the hybrids start from r²SCAN's structures and spins, or from each other's, and try no other charge, and r²SCAN takes HSE06's band edges.", "formation_energy_from_the_elements_in_mid_gap": {"about": "The guest comes from its element at 0 K, and any atom that it replaces returns to its own, so no compound limits their chemical potentials. The Fermi level is in the middle of HSE06's gap, and each method has its own lowest charge there. The elements have r²SCAN's structures and magnetic orders in each method, but for weak moments and moves worth under 0.05 eV, and any change that r²SCAN found in a larger supercell is added in each. Unless it's noted otherwise, the r²SCAN and rev-vdW-DF2 values are VASP's, shifted by our DFT code's difference from it on single points in r²SCAN. The HSE06 value comes from the same code and supercells as its levels, with no dispersion forces. The rev-vdW-DF2 value comes from single points in VASP on r²SCAN's structures and spins, at each charge within 0.5 eV of the lowest in r²SCAN. HSE06's and rev-vdW-DF2's formation energies haven't been checked against measurements. HSE06's value rests on elemental Zr, and a hybrid is poorly suited to a metal with partly filled d bands.", "r²SCAN": {"program": "VASP, shifted towards our DFT code", "charge": 1, "energy_eV": 0.77}, "HSE06": {"program": "our DFT code", "charge": 1, "energy_eV": 0.74, "by_charge_with_fermi_level_at_valence_band_top_eV": {"+1": -1.78, "0": 1.88, "−1": 5.98, "−3": 15.98}}, "rev-vdW-DF2": {"program": "VASP, shifted towards our DFT code", "charge": 1, "energy_eV": 0.96}, "agreement": {"on_the_sign": "they agree", "spread_eV": 0.22, "spread_as_percent_of_the_mean_size": 27}}, "explaining_quantities": {"about": "These are for the first supercell, and the charges that came out stable, except those whose energy is only an estimate. Each functional relaxes from the last one's structure, and stops once it's predicted to gain under 8 meV more (16 in r²SCAN, after its first step), so distances may be a few hundredths of an Å off its own minimum, or still the last one's. One k-point can split bonds that should be equal, by as much as 6% for a soft centre in a narrow gap, and so a splitting of that size doesn't show a real distortion. A guest's move off its site may be false too. Orbitals are Kohn–Sham ones at the supercell's one k-point, which misses the band edges, and count from that functional's own valence-band top with no correction for the cell's charge, so they aren't transition levels. The nearest atoms needn't all be bonded.", "host_band_edges_on_r²SCAN's_structure_with_the_mean_potentials_aligned": {"r²SCAN": {"valence_band_top_eV": 0.0, "conduction_band_bottom_eV": 4.35}, "HSE06": {"valence_band_top_eV": -0.65, "conduction_band_bottom_eV": 4.43}}, "host_static_permittivity_in_r²SCAN_principal_values": [8.9, 9.5, 9.6], "r²SCAN": {"moments_and_shares": "within VASP's atomic spheres", "nearest_atoms_of_the_replaced_atom_Å": {"N": [1.85, 1.88, 1.93, 1.93]}, "by_charge": {"+1": {"nearest_atoms_Å": {"N": [2.01, 2.07, 2.08, 2.08]}, "guest_off_its_site_Å": 0.1, "largest_move_of_a_host_atom_Å": 0.19, "the_cell's_moment_μB": 0, "highest_filled_orbital": {"eV": -0.22, "percent_on_the_guest": 0}, "lowest_empty_orbital": {"eV": 3.73, "percent_on_the_guest": 68}}, "0": {"nearest_atoms_Å": {"N": [2.06, 2.09, 2.1, 2.12]}, "guest_off_its_site_Å": 0.12, "largest_move_of_a_host_atom_Å": 0.26, "the_cell's_moment_μB": 1, "moment_on_the_guest_μB": 0.27, "highest_filled_orbital": {"eV": 2.73, "percent_on_the_guest": 47}, "lowest_empty_orbital": {"eV": 4.09, "percent_on_the_guest": 51}}, "-1": {"nearest_atoms_Å": {"N": [2.09, 2.09, 2.11, 2.14]}, "guest_off_its_site_Å": 0.14, "largest_move_of_a_host_atom_Å": 0.31, "the_cell's_moment_μB": 0, "highest_filled_orbital": {"eV": 2.84, "percent_on_the_guest": 33}, "lowest_empty_orbital": {"eV": 4.47, "percent_on_the_guest": 60}}}}, "HSE06": {"moments_and_shares": "Hirshfeld's and Voronoi's, in our DFT code", "nearest_atoms_of_the_replaced_atom_Å": {"N": [1.85, 1.88, 1.93, 1.93]}, "by_charge": {"+1": {"nearest_atoms_Å": {"N": [2.0, 2.06, 2.06, 2.06]}, "guest_off_its_site_Å": 0.1, "largest_move_of_a_host_atom_Å": 0.18, "the_cell's_moment_μB": 0, "highest_filled_orbital": {"eV": -0.23, "percent_on_the_guest": 0}, "lowest_empty_orbital": {"eV": 4.59, "percent_on_the_guest": 37}}, "0": {"nearest_atoms_Å": {"N": [2.05, 2.07, 2.09, 2.11]}, "guest_off_its_site_Å": 0.13, "largest_move_of_a_host_atom_Å": 0.26, "the_cell's_moment_μB": 1, "moment_on_the_guest_μB": 0.35, "highest_filled_orbital": {"eV": 3.01, "percent_on_the_guest": 29}, "lowest_empty_orbital": {"eV": 4.86, "percent_on_the_guest": 26}}, "-1": {"nearest_atoms_Å": {"N": [2.08, 2.09, 2.1, 2.12]}, "guest_off_its_site_Å": 0.16, "largest_move_of_a_host_atom_Å": 0.31, "the_cell's_moment_μB": 0, "highest_filled_orbital": {"eV": 2.94, "percent_on_the_guest": 20}, "lowest_empty_orbital": {"eV": 5.19, "percent_on_the_guest": 31}}, "-3": {"nearest_atoms_Å": {"N": [2.07, 2.09, 2.1, 2.12]}, "guest_off_its_site_Å": 0.17, "largest_move_of_a_host_atom_Å": 0.3, "the_cell's_moment_μB": 0, "highest_filled_orbital": {"eV": 3.06, "percent_on_the_guest": 0}, "lowest_empty_orbital": {"eV": 5.01, "percent_on_the_guest": 32}}}}, "DD-RSH-CAM": {"moments_and_shares": "Hirshfeld's and Voronoi's, in our DFT code", "nearest_atoms_of_the_replaced_atom_Å": {"N": [1.85, 1.88, 1.93, 1.93]}, "by_charge": {"+1": {"nearest_atoms_Å": {"N": [1.99, 2.05, 2.06, 2.06]}, "guest_off_its_site_Å": 0.1, "largest_move_of_a_host_atom_Å": 0.18, "the_cell's_moment_μB": 0, "highest_filled_orbital": {"eV": -0.24, "percent_on_the_guest": 0}, "lowest_empty_orbital": {"eV": 5.56, "percent_on_the_guest": 35}}, "0": {"nearest_atoms_Å": {"N": [2.05, 2.07, 2.09, 2.11]}, "guest_off_its_site_Å": 0.13, "largest_move_of_a_host_atom_Å": 0.25, "the_cell's_moment_μB": 1, "moment_on_the_guest_μB": 0.35, "highest_filled_orbital": {"eV": 3.23, "percent_on_the_guest": 30}, "lowest_empty_orbital": {"eV": 5.83, "percent_on_the_guest": 24}}, "-1": {"nearest_atoms_Å": {"N": [2.07, 2.09, 2.1, 2.12]}, "guest_off_its_site_Å": 0.16, "largest_move_of_a_host_atom_Å": 0.3, "the_cell's_moment_μB": 0, "highest_filled_orbital": {"eV": 3.25, "percent_on_the_guest": 20}, "lowest_empty_orbital": {"eV": 6.19, "percent_on_the_guest": 30}}, "-3": {"nearest_atoms_Å": {"N": [2.06, 2.08, 2.1, 2.12]}, "guest_off_its_site_Å": 0.16, "largest_move_of_a_host_atom_Å": 0.3, "the_cell's_moment_μB": 0, "highest_filled_orbital": {"eV": 3.32, "percent_on_the_guest": 0}, "lowest_empty_orbital": {"eV": 6.01, "percent_on_the_guest": 31}}}}}, "structure": {"host": {"relaxed_in": "r²SCAN", "relaxed_by": "our DFT code", "cell": {"a": 9.766, "b": 6.092, "c": 7.183, "beta": 132.7}, "sites": [["Al", "2a", 0, 0, 0], ["Al", "2a", 0.0951, 0, 0.6771], ["Al", "2a", 0.5158, 0, 0.004], ["Al", "4b", 0.2637, 0.2519, 0.5113], ["Al", "4b", 0.3422, 0.2447, 0.1726], ["B", "2a", 0.5887, 0, 0.6741], ["N", "2a", 0.3234, 0, 0.0039], ["N", "2a", 0.4203, 0, 0.671], ["N", "2a", 0.7938, 0, 0.9766], ["N", "2a", 0.9055, 0, 0.6749], ["N", "4b", 0.0727, 0.2707, 0.5221], ["N", "4b", 0.1504, 0.2458, 0.1743]], "starting_structure": "an ordered model of a disordered alloy, made by putting other elements into a structure from the Materials Project or the Crystallography Open Database and relaxing it with the learned potential PET-OMat"}, "defect_in_r²SCAN": {"supercell_vectors_Å": [[9.766, 0.0, 0.005], [4.883, -9.137, 0.003], [-0.018, 0.0, -10.558]], "the_16_nearest_atoms_from_the_guest_by_charge_Å": {"+1": [["N", 0.6, -1.65, -0.99], ["N", 0.5, -0.11, 2.01], ["N", -2.08, 0.0, -0.01], ["N", 0.43, 1.68, -1.14], ["N", 2.8, 0.05, -0.01], ["Al", 2.33, 1.6, -0.96], ["Al", 2.42, 0.02, 1.84], ["Al", -0.1, -3.06, -0.02], ["Al", 2.49, -1.54, -0.94], ["B", -0.13, -1.52, 2.7], ["Al", -0.1, -1.54, -2.7], ["Al", -2.51, 1.57, -0.93], ["Al", -0.09, 1.58, 2.71], ["Al", -2.57, 0.03, 1.8], ["B", -0.14, 1.6, -2.71], ["Al", -0.1, 3.17, -0.02]], "0": [["N", 0.63, -1.67, -1.02], ["N", -2.08, -0.04, -0.04], ["N", 0.49, -0.25, 2.03], ["N", 0.41, 1.64, -1.28], ["N", 2.83, -0.01, -0.04], ["Al", 2.3, 1.55, -0.98], ["Al", 2.38, -0.02, 1.79], ["Al", -0.05, 1.52, 2.6], ["Al", -0.06, 3.06, -0.04], ["Al", -2.51, 1.53, -0.97], ["Al", -0.08, -3.09, -0.06], ["B", -0.12, -1.58, 2.68], ["Al", 2.49, -1.59, -0.97], ["Al", -2.56, -0.02, 1.77], ["Al", -0.09, -1.57, -2.72], ["B", -0.14, 1.56, -2.75]], "-1": [["N", -2.09, -0.06, -0.06], ["N", 0.65, -1.69, -1.05], ["N", 0.47, -0.35, 2.03], ["N", 0.41, 1.6, -1.36], ["N", 2.87, -0.04, -0.07], ["Al", 0.01, 1.52, 2.47], ["Al", 2.28, 1.52, -0.96], ["Al", 2.34, 0.0, 1.75], ["Al", -0.01, 2.95, 0.0], ["Al", -2.49, 1.5, -0.99], ["Al", -2.54, -0.04, 1.75], ["B", -0.12, -1.63, 2.65], ["Al", -0.07, -3.11, -0.08], ["Al", 2.5, -1.61, -0.98], ["Al", -0.08, -1.59, -2.74], ["B", -0.12, 1.52, -2.8]]}}}, "notes": {"on all the methods": ["Charges from +1 to −5 were calculated, in a supercell of 96 atoms whose images lie 9.8 Å apart. There, at one mean-value k-point, away from Γ, VASP relaxed 164 defect structures with PBEsol, and then, with r²SCAN, the best at each charge that the defect held. A relaxation stops, often at its first step in the second functional, once it is predicted to gain under 4 meV more in the first or 8 meV in the second (16 after its first step), and that gain is counted. One that runs out of steps may have up to 50 meV left. The size correction (after Kumagai and Oba) uses a static permittivity of 8.9 to 9.6 by axis. Of the structures in PBEsol, 36 began from random distortions on the reported site, at charges of +1, 0, −1, −2 and −3. Where PBEsol left other forms near the best there, the lowest few were relaxed in r²SCAN too. That stage found no clearly lower state that is counted. Each of three sites of Al had its own search through the charges. The numbers here are for the site Al5, on which the defect costs least in r²SCAN, to within 0.05 eV, at a charge of 0. Of the five sites that Al has, only three were calculated. Its best at −5 was so far from stable in PBEsol that it was taken no further.", "The levels on the other sites are only for information, and are from r²SCAN's energies in the first supercell, counted from HSE06's valence-band top. On Al4 it costs 0.26 eV more in mid-gap, and has (+1/0) at 3.89 eV; (0/−1) at 4.39 eV; (−1/−2) at 4.99 eV. On Al3 it costs 0.28 eV more in mid-gap, and has (+1/0) at 3.87 eV; (0/−2) unsettled at 4.98 eV.", "Only the nearest neighbours are listed, so longer bonds may be left out.", "An element's sites are numbered in the order in which the structure lists them.", "Every value leaves out spin–orbit coupling, which in r²SCAN hardly changes the host's gap.", "The host was relaxed with its symmetry kept. On a coarser k-mesh that both codes took, VASP's gap with the supercell's PAW files differs from our DFT code's in HSE06 by −0.005 eV (−0.1%), and in DD-RSH-CAM by −0.019 eV (−0.3%).", "DD-RSH-CAM's share of exact exchange comes from the electronic permittivity in r²SCAN, and wasn't made self-consistent. Fitted to the screening in the random-phase approximation on r²SCAN's bands, its inverse range is 1.45 Å⁻¹.", "The search can still miss a lower structure. In 91 settled defects of a random sample, twelve further random starting structures at each charge that they held lowered the least energy at some Fermi level by over 0.1 eV in 11, in r²SCAN's first supercell. The median of those falls was 0.4 eV (17% of the gap), and the largest 1.9 eV. Counting unstable charges too, 27 of 424 states fell by over 0.1 eV. This record's values include no such further random structures.", "To scale any error here, 0.1 eV is 2% of this crystal's gap in HSE06. The tests and other runs of ours that the methods' notes cite mostly used earlier builds of the programs."], "on r²SCAN": ["Aligned by the mean electrostatic potential, HSE06's valence-band top lies 0.65 eV below r²SCAN's, and its conduction-band bottom 0.08 eV above r²SCAN's, whose gap is 4.35 eV with the supercell's settings. Unless it is said below, a deep level stays put while those edges move, so its depth changes by that edge's shift.", "With r²SCAN, VASP also relaxed the states that are stable or nearly so in a larger supercell, of 240 atoms whose images lie 14.4 Å apart, and corrected them likewise. That changed their energies by −0.04 eV at +1, −0.03 eV at 0, +0.01 eV at −1, −0.04 eV at −2 and +0.15 eV at −3. The results include those changes, while the structures and the relaxation that follows a capture are the first cell's. Any other charge takes the change of the nearest one that was repeated. Counting from the valence-band top, the first cell alone gave (+1/0) at 3.74 eV; (0/−1) at 4.24 eV.", "At a charge of +1, it has 4 N at 2.01 to 2.08 Å, where Al had 4 N at 1.85 to 1.93 Å. At a charge of 0, with one unpaired electron and 54% of the atoms' spin on one Zr, it has 4 N at 2.06 to 2.12 Å, where Al had 4 N at 1.85 to 1.93 Å. At a charge of −1, it has 4 N at 2.09 to 2.14 Å, where Al had 4 N at 1.85 to 1.93 Å.", "These energies put the crystal 135 meV per atom above its competing phases of other formulas, so it is taken as level with them, which narrows the chemical potentials' range or fixes them.", "At a charge of 0 the defect can capture a hole from the valence-band top, which frees 3.75 eV. The atoms then move, by 1.3 amu^½ Å in mass-weighted distance, and give 0.92 eV to phonons, so the emission peaks at 2.83 eV. Of that relaxation, 0.24 eV is the correction for the cell's size, mostly for the ions' polarisation beyond it. The motion and its forces are only those within the cell. By the forces that set off that motion, the phonons' mean energy is 85 meV, and so the Huang–Rhys factor is 11. That makes the band 0.66 eV wide at half its height in the cold, and 0.68 eV at 300 K. The two states' parabolas cross 2.2 eV up, which is the classical barrier to capture without light. Any error in HSE06's gap passes into these energies. Stiff modes rule the phonons' mean energy, so the Huang–Rhys factor is a lower bound. This isn't the light of a transition within Zr's own d or f shells, which wasn't calculated. In our tests of an earlier version of this method in GaN, emission peaks were 0.15 to 0.9 eV too low, or 4 to 26% of its gap.", "Where Zr has a partly filled d or f shell, its levels are less sure, since r²SCAN misplaces such a shell.", "N₂ is taken as no richer than at 1000 K and 1 bar, and all else is at 0 K. With the Fermi level less than 1.11 eV above the valence-band top its energy is below zero, so it would form until it had pushed the Fermi level back. No growth is in equilibrium with so unstable a crystal. ", "The size correction reaches 1.8 eV in the first supercell, so the energy at a charge of −4 is less sure. HSE06 often makes so wide a gap too narrow, by a few tenths of an eV or, in the widest, by over 2 eV, so levels may lie further from one edge or both than is given, and one just inside the true gap may be missed. The edges' error also passes into the formation energies of charged states, and of those with a shallow or localised carrier.", "The chemical potentials rest on energies at 0 K in r²SCAN, by our DFT code, of the elements, the host and any competing phases, each relaxed within its symmetry and searched for lower magnetic states in small cells. Those phases were picked from lists of known and predicted crystals by earlier calculations and learned potentials' estimates, so one may have been missed. Unmeasured cells that seem to be only the host with a little of the guest weren't counted.", "The formation energy depends only on the difference between the two chemical potentials, and other pairs may give the same."], "on HSE06": ["Our DFT code then relaxed the perfect cell and six of the defect's structures in HSE06, on the same lattice. The perfect cell's atoms moved by up to 0.01 Å, which gained 0.01 eV, and the defect's structures were given the same moves beforehand. The valence-band top and the gap of 5.04 eV are HSE06's by our DFT code for the crystal's own cell, whose atoms were relaxed likewise, but on a k-mesh and with its symmetry kept. That narrowed the gap by 0.04 eV.", "At each structure's end our DFT code searched for a lower electronic state, with the net spin free. The atoms were held in that search, so it can miss a state that is lower only once they have moved. For the states that count it found none more than 0.03 eV lower.", "With r²SCAN, VASP also relaxed the states that are stable or nearly so in a larger supercell, of 240 atoms whose images lie 14.4 Å apart, and corrected them likewise. That changed their energies by −0.04 eV at +1, −0.03 eV at 0, +0.01 eV at −1, −0.04 eV at −2 and +0.15 eV at −3. HSE06 wasn't run in that cell, and its energies at those charges are given the same changes. Any other charge takes the change of the nearest one that was repeated.", "As the Fermi level rises through the gap, the defect's charge goes from +1 to 0, then −1, then −3. (+1/0) lies 3.65 eV above the valence-band top and 1.39 eV below the conduction-band bottom. (0/−1) lies 4.11 eV above the valence-band top and 0.94 eV below the conduction-band bottom. (−1/−3) lies 5.00 eV above the valence-band top and 0.05 eV below the conduction-band bottom. It takes more than one electron at once, but there the charge −2 lies 0.05 eV higher, so near that a negative U isn't shown.", "Counting from the valence-band top, the study from r²SCAN's energies, in HSE06's gap of 5.08 eV on r²SCAN's structure, has (+1/0) at 3.75 eV; (0/−1) at 4.28 eV.", "At a charge of +1, it has 4 N at 2.00 to 2.06 Å, where Al had 4 N at 1.85 to 1.93 Å. At a charge of 0, with one unpaired electron and 35% of the atoms' spin on one Zr, it has 4 N at 2.05 to 2.11 Å, where Al had 4 N at 1.85 to 1.93 Å. At a charge of −1, it has 4 N at 2.08 to 2.12 Å, where Al had 4 N at 1.85 to 1.93 Å. At a charge of −3, it has 4 N at 2.07 to 2.12 Å, where Al had 4 N at 1.85 to 1.93 Å.", "The defect's own relaxation in HSE06 gained 0.02 eV at +1, 0.01 eV at 0, 0.02 eV at −1, 0.02 eV at −2, 0.02 eV at −3 and 0.01 eV at −4.", "At a charge of 0 the defect can capture a hole from the valence-band top, which frees 3.65 eV. The atoms then move, by 1.3 amu^½ Å in mass-weighted distance, and give 0.95 eV to phonons, so the emission peaks at 2.70 eV. Of that relaxation, 0.25 eV is the correction for the cell's size, mostly for the ions' polarisation beyond it. The motion and its forces are only those within the cell. By the forces that set off that motion, the phonons' mean energy is 85 meV, and so the Huang–Rhys factor is 11. That makes the band 0.67 eV wide at half its height in the cold, and 0.70 eV at 300 K. The two states' parabolas cross 1.9 eV up, which is the classical barrier to capture without light. Any error in HSE06's gap passes into these energies. Stiff modes rule the phonons' mean energy, so the Huang–Rhys factor is a lower bound. This isn't the light of a transition within Zr's own d or f shells, which wasn't calculated. This hybrid's light, as it's calculated here, wasn't checked against measurement.", "Where Zr has a partly filled d or f shell, its levels are less sure, since its starting structures and spins come from semilocal functionals, and a hybrid too can misplace such a shell. That near the conduction-band bottom, and at so high a charge, (−1/−3) may not lie in the gap at all, given the error of the correction for the cell's size.", "In the study in r²SCAN, the last electron at a charge of −3 is bound hardly more deeply, if at all, than one that traps itself in the perfect crystal, which gains perhaps 0.32 eV with its self-interaction avoided. So it may belong or pass to the host, and that charge may not be stable. HSE06 often makes so wide a gap too narrow, by a few tenths of an eV or, in the widest, by over 2 eV, so levels may lie further from one edge or both than is given, and one just inside the true gap may be missed."], "on DD-RSH-CAM": ["Our DFT code then relaxed the perfect cell and six of the defect's structures in DD-RSH-CAM, on the same lattice. The perfect cell's atoms hardly moved. The valence-band top and the gap of 5.89 eV are DD-RSH-CAM's by our DFT code for the crystal's own cell, whose atoms were relaxed likewise, but on a k-mesh and with its symmetry kept. That hardly changed the gap. DD-RSH-CAM's share of exact exchange falls from 100% at short range to 23% at long range, which is the inverse of the crystal's electronic permittivity, and is half way between at 0.3 Å.", "At each structure's end our DFT code searched for a lower electronic state, with the net spin free. The atoms were held in that search, so it can miss a state that is lower only once they have moved. For the states that count it found none more than 0.03 eV lower.", "With r²SCAN, VASP also relaxed the states that are stable or nearly so in a larger supercell, of 240 atoms whose images lie 14.4 Å apart, and corrected them likewise. That changed their energies by −0.04 eV at +1, −0.03 eV at 0, +0.01 eV at −1, −0.04 eV at −2 and +0.15 eV at −3. DD-RSH-CAM wasn't run in that cell, and its energies at those charges are given the same changes. Any other charge takes the change of the nearest one that was repeated.", "As the Fermi level rises through the gap, the defect's charge goes from +1 to 0, then −1, then −3. (+1/0) lies 4.24 eV above the valence-band top and 1.65 eV below the conduction-band bottom. (0/−1) lies 4.71 eV above the valence-band top and 1.19 eV below the conduction-band bottom. (−1/−3) lies 5.60 eV above the valence-band top and 0.29 eV below the conduction-band bottom. It takes more than one electron at once, but there the charge −2 lies 0.05 eV higher, so near that a negative U isn't shown.", "Counting from the valence-band top, the study from r²SCAN's energies, in HSE06's gap of 5.1 eV, has (+1/0) at 3.75 eV; (0/−1) at 4.28 eV. That puts (+1/0) 1.34 eV and (0/−1) 0.81 eV below HSE06's conduction-band bottom.", "At a charge of +1, it has 4 N at 1.99 to 2.06 Å, where Al had 4 N at 1.85 to 1.93 Å. At a charge of 0, with one unpaired electron and 35% of the atoms' spin on one Zr, it has 4 N at 2.05 to 2.11 Å, where Al had 4 N at 1.85 to 1.93 Å. At a charge of −1, it has 4 N at 2.07 to 2.12 Å, where Al had 4 N at 1.85 to 1.93 Å. At a charge of −3, it has 4 N at 2.06 to 2.12 Å, where Al had 4 N at 1.85 to 1.93 Å.", "The defect's own relaxation in DD-RSH-CAM gained 0.03 eV at +1, 0.02 eV at 0, 0.03 eV at −1, 0.03 eV at −2, 0.03 eV at −3 and 0.02 eV at −4.", "At a charge of 0 the defect can capture a hole from the valence-band top, which frees 4.24 eV. The atoms then move, by 1.2 amu^½ Å in mass-weighted distance, and give 0.96 eV to phonons, so the emission peaks at 3.28 eV. Of that relaxation, 0.25 eV is the correction for the cell's size, mostly for the ions' polarisation beyond it. The motion and its forces are only those within the cell. By the forces that set off that motion, the phonons' mean energy is 87 meV, and so the Huang–Rhys factor is 11. That makes the band 0.68 eV wide at half its height in the cold, and 0.71 eV at 300 K. The two states' parabolas cross 2.8 eV up, which is the classical barrier to capture without light. Any error in DD-RSH-CAM's gap passes into these energies. Stiff modes rule the phonons' mean energy, so the Huang–Rhys factor is a lower bound. This isn't the light of a transition within Zr's own d or f shells, which wasn't calculated. This hybrid's light, as it's calculated here, wasn't checked against measurement.", "Where Zr has a partly filled d or f shell, its levels are less sure, since its starting structures and spins come from semilocal functionals, and a hybrid too can misplace such a shell. That near the conduction-band bottom, and at so high a charge, (−1/−3) may not lie in the gap at all, given the error of the correction for the cell's size.", "In the study in r²SCAN, the last electron at a charge of −3 is bound hardly more deeply, if at all, than one that traps itself in the perfect crystal, which gains perhaps 0.32 eV with its self-interaction avoided. So it may belong or pass to the host, and that charge may not be stable."]}, "run_times": ["HSE06 single point, with a search for lower states, in our DFT code, 2 runs (96 atoms): 115 to 156 s each on 8 vCPUs (AMD EPYC, Intel Xeon).", "HSE06 relaxation, with a search for lower states, in our DFT code, 7 runs (96 atoms): 151 to 2,892 s each on 8 vCPUs (AMD EPYC, Intel Xeon).", "HSE06 band edges of the host in our DFT code (16 atoms): 18 s on 16 vCPUs (AMD EPYC).", "HSE06 relaxation of the host's own cell in our DFT code (16 atoms): 50 s on 8 vCPUs (AMD EPYC).", "HSE06 band edges of the host in our DFT code (16 atoms): 128 s on 8 vCPUs (Intel Xeon).", "DD-RSH-CAM single point, with a search for lower states, in our DFT code, 2 runs (96 atoms): 199 to 243 s each on 8 vCPUs (AMD EPYC, Intel Xeon).", "DD-RSH-CAM relaxation, with a search for lower states, in our DFT code, 7 runs (96 atoms): 151 to 2,029 s each on 8 vCPUs (AMD EPYC, Intel Xeon).", "DD-RSH-CAM band edges of the host in our DFT code (16 atoms): 27 s on 16 vCPUs (AMD EPYC).", "DD-RSH-CAM relaxation of the host's own cell in our DFT code (16 atoms): 93 s on 8 vCPUs (AMD EPYC).", "DD-RSH-CAM band edges of the host in our DFT code (16 atoms): 83 s on 8 vCPUs (AMD EPYC).", "HSE06 single point of a reference in our DFT code, 2 runs (1 to 2 atoms): 12 to 71 s each on 8 vCPUs (AMD EPYC, Intel Xeon).", "r²SCAN single point, with a search for lower states, in our DFT code, 4 runs (96 atoms): 30 to 103 s each on 8 vCPUs (AMD EPYC, Intel Xeon).", "r²SCAN single point of a reference in our DFT code, 2 runs (1 to 2 atoms): 3 to 12 s each on 8 vCPUs (AMD EPYC, Intel Xeon).", "G₀W₀ of the host in our DFT code (16 atoms): 20 s on 16 vCPUs (AMD EPYC).", "G₀W₀ of a doped supercell in our DFT code, 2 runs (96 atoms): 53 to 81 s each on 16 vCPUs (AMD EPYC)."]}